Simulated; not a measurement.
{"formula": "YZrSn", "space_group": "P4/nmm", "property": "magnetic ground state among collinear orders", "method": {"name": "r²SCAN", "program": "dft", "known_error": "On metals with no moment on V to Ni or in an f shell in our tests, it told rightly whether a magnet has a net moment or is an antiferromagnet in 4 of 7, gave moments to 7 of 18 that have no magnetic order, and made weak magnets' moments several times too large. Its competing phases and elements may have used any of our builds. Put on one zero, their energies agreed within 0.13 meV per atom in nine of ten, but about one magnetic run in fifty ended in another state."}, "notes": ["The moments are spins alone, and a site's is that within a sphere whose radius is about 0.4 of its atom's shortest bond.", "The values with spin–orbit coupling rest on a further run, with no atom moved and the spins started along c. All the others leave it out."], "caution": "Some of these results are doubtful; see the notes after them.", "structure": {"origin_choice": 2, "cell": {"a": 4.377, "c": 8.235}, "sites": [["Y", "2c", 0.25, 0.25, 0.3399], ["Zr", "2a", 0.75, 0.25, 0], ["Sn", "2c", 0.25, 0.25, 0.7337]], "relaxed_in": "r²SCAN", "starting_structure": "a calculated one from the Alexandria database"}, "values": {"magnetic_order": "ferromagnetic", "kind_of_order_is_decided_in_this_method": false, "net_moment_μB_per_formula_unit": 0.14, "magnetisation_T": 0.021, "site_moments_μB": {"Zr": 0.12}, "spin_polarisation_at_fermi_level_percent": -20, "with_spin_orbit": {"sizes_of_spin_moments_μB": {"Zr": 0.19}, "net_spin_moment_μB_per_formula_unit": 0.22}, "without_it_on_the_same_k_points": {"sizes_of_spin_moments_μB": {"Zr": 0.19}, "net_spin_moment_μB_per_formula_unit": 0.22}, "list_of_orders": [{"order": "spins opposed in half of the Zr–Zr pairs at 3.10 Å and none at 8.23 Å", "energy_meV_per_magnetic_atom": -1.5}, {"order": "no moments", "energy_meV_per_magnetic_atom": 0}]}, "ground_state": {"method": "r²SCAN", "program": "dft", "energy_above_hull_meV_per_atom": 0}, "notes_on_the_results": {"notes": ["By their coarse meshes of k-points, the list's energies can be several meV off.", "The polarisation is averaged over about 0.1 eV, and is negative since it favours the minority spin.", "The magnetic order is undecided, since the lowest states are too close to rank with confidence. The values are for one of them. DFT often gives a metal weak moments that the real one lacks, so this one's may not be real.", "This is the lowest state found from ten collinear starts. The list's distances and energies, per Zr, are from rougher runs with fewer k-points, on the structure relaxed from parallel spins. With the full k-points, and relaxed only where that promised a gain, the best other state lies within 0.1 meV per Zr of it.", "Its states at the Fermi level have no value with spin–orbit coupling, since the ground state and the further runs with it and without it don't all have the same net moment, which may or may not be the coupling's doing."]}}